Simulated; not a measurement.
{"formula": "CaWO4", "space_group": "I4_1/a", "property": "the elastic constants, and the bulk, shear and Young's moduli", "method": {"name": "small strains, starting from the crystal as relaxed in SCAN", "program": "VASP 6.6.1", "run_in": "SCAN", "as_run": ["VASP strained the relaxed crystal, in SCAN."], "in_general": "The cell is strained slightly along each independent direction, its atoms are relaxed, and the elastic constants are read from the stresses, in the ground state's own method and magnetic order. The moduli are Hill's means for a dense polycrystal at 0 K. They say how a perfect crystal gives at first, and nothing of when it yields or breaks. Our DFT code, VASP or ABINIT gives the forces and stresses, and our own scripts fit the constants to them. Outside our DFT code they also relax the atoms, and they correct VASP's stress for its cutoff."}, "notes": ["VASP strained the relaxed crystal, in SCAN."], "values": {"bulk_modulus_in_GPa": 93, "shear_modulus_in_GPa": 39, "Young's_modulus_in_GPa": 102}, "structure": {"origin_choice": 2, "cell": {"a": 5.229, "c": 11.301}, "sites": [["Ca", "4a", 0, 0.25, 0.125], ["W", "4b", 0, 0.25, 0.625], ["O", "16f", 0.1528, 0.009, 0.7115]], "relaxed_in": "SCAN", "starting_structure": "a measured one from the Crystallography Open Database"}, "notes_on_the_results": {"notes": ["Elastic constants in GPa (atoms relaxed under strains of about 1%, x along a and y in the plane of a and b): C₁₁ = 159, C₁₂ = 65.4, C₁₃ = 60.0, C₃₃ = 147, C₄₄ = 34.2, C₆₆ = 41.5, C₁₆ = −18.0.", "A polycrystal, by Hill's mean: bulk modulus 92.7 GPa, shear modulus 38.8 GPa, Young's modulus 102 GPa, Poisson's ratio 0.32."]}, "run_times": {"this_calculation": ["The learned potential PET-OMat, finite-difference Hessian to precondition DFT's relaxation, 5 runs (12 atoms): 9 to 10 s each on 4 vCPUs (Intel Xeon), summing to 46 s.", "VASP, SCAN relaxation in a fixed cell for the elastic constants, 5 runs (12 atoms, 128 k-points): from 2.0 min (2 steps) to 13 min (7 steps) on 16 vCPUs, summing to 41 min.", "Together these used 11 vCPU-hours."]}}